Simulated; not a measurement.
{"formula": "Tl5PS4F2", "space_group": "Amm2", "property": "relaxed structure and formation energy", "method": {"name": "r²SCAN+rVV10", "program": "our DFT code"}, "notes": ["A learned potential took the relaxation's first steps, and DFT finished it. No distortion of lower symmetry was looked for, except any that an order of spins or orbitals brings, so the crystal may be unstable against one.", "The values with spin–orbit coupling rest on a further run, with no atom moved. All the others leave it out. In our tests on six compounds, our DFT code and VASP differed by 0.01 eV per atom on average in the coupling's effect on the formation energy.", "The hull is built from a list of measured and predicted phases of these elements, in the same method. Most of those were relaxed by a learned potential and then loosely by DFT, which in a few left the potential's cell as it was.", "Without spin–orbit coupling, which lowers free atoms of Tl, Pb, Bi and Po, the cohesive energy is too high.", "A label such as Tl1 counts that element's sites, in the structure's order.", "Our list of phases has no other structure of this formula, so none was compared.", "Without spin–orbit coupling, the gap in r²SCAN+rVV10 of a halide of Tl or Pb is typically about 10% too narrow.", "With spin–orbit coupling a gap in r²SCAN+rVV10 is usually too narrow, so it needn't be nearer the real one than the gap without."], "values": {"formation_energy_eV_per_atom": -0.909, "energy_above_hull_meV_per_atom": 66, "cohesive_energy_eV_per_atom": 3.36, "band_gap_eV": 1.79, "gap_is_direct": false, "least_direct_gap_eV": 1.98, "density_g_per_cm3": 6.75, "volume_Å3_per_atom": 24.98, "magnetic_order": "none", "formation_energy_with_spin_orbit_eV_per_atom": -0.844, "band_gap_with_spin_orbit_eV": 1.69, "least_direct_gap_with_spin_orbit_eV": 1.83, "dimensions_of_bonding": 3, "is_polar": true, "nearest_neighbours_Å": {"P–S": 2.05, "Tl–F": 2.62}, "neighbours": {"Tl1": "2 F at 2.63 Å (146° apart) and 2 S at 3.09 Å [TlF₂S₂, with angles of 101, 102 and 146°]", "Tl2": "2 F at 2.62 and 2.80 Å and 4 S at 3.02 to 3.37 Å", "P": "4 S at 2.05 Å", "S1": "1 P at 2.05 Å and 5 Tl (1 at 3.09, 2 at 3.31 and 2 at 3.37 Å)", "S2": "1 P at 2.05 Å and 4 Tl (2 at 3.02 and 2 at 3.25 Å)", "F": "5 Tl (2 at 2.62, 1 at 2.63 and 2 at 2.80 Å)"}, "shortest_distances_of_other_pairs_Å": {"Tl–Tl": 3.55}, "lowest_mixture_of_other_formulas": [{"formula": "Tl3PS4", "space_group": "Pnma", "share_of_atoms": 0.444, "formation_energy_eV_per_atom": -0.512, "structure_is_from": "the Materials Project"}, {"formula": "Tl2S", "space_group": "P3", "share_of_atoms": 0.333, "formation_energy_eV_per_atom": -0.418, "structure_is_from": "the Materials Project"}, {"formula": "TlPF6", "space_group": "R-3", "share_of_atoms": 0.222, "formation_energy_eV_per_atom": -2.738, "structure_is_by_analogy": true}], "energy_above_that_mixture_meV_per_atom": 66}, "structure": {"cell": {"a": 8.167, "b": 9.785, "c": 7.503}, "sites": [["Tl", "2a", 0, 0, 0], ["Tl", "8f", 0.2247, 0.1814, 0.3674], ["P", "2b", 0.5, 0, 0.8982], ["S", "4c", 0.2939, 0, 0.7416], ["S", "4e", 0.5, 0.1712, 0.0558], ["F", "4d", 0, 0.2565, 0.1032]], "relaxed_in": "r²SCAN+rVV10", "before_relaxation": {"source": "a calculated one from the Alexandria database", "space_group": "Amm2", "cell": {"a": 8.371, "b": 10.503, "c": 7.654}, "sites": [["Tl", "2a", 0, 0, 0], ["Tl", "8f", 0.2318, 0.1882, 0.386], ["P", "2b", 0.5, 0, 0.8998], ["S", "4c", 0.2975, 0, 0.7464], ["S", "4e", 0.5, 0.1595, 0.0574], ["F", "4d", 0, 0.2408, 0.0979]]}}, "notes_on_the_results": {"notes": ["Through its 2 S and 2 F, Tl1 shares edges with 4 Tl, and corners with 8 Tl (Tl–F/S–Tl 88 to 113°) and 2 P. Through its 4 S and 2 F, Tl2 shares faces with 2 Tl, edges with 3 Tl and 1 P, and corners with 10 Tl (Tl–S/F–Tl 64 to 176°) and 2 P. Through its 4 S, P shares edges with 4 Tl, and corners with 10 Tl.", "The formation energy is relative to hcp Tl, black P (measured enthalpies usually start from red P or else from white P, which lies higher), orthorhombic S₈ and F₂ molecules.", "No moments survive from a start with parallel spins.", "The band gap is indirect, from the zone-boundary point k = (0, 1, 0) to the zone-boundary point k = (0.5, 1, 0). The least direct gap lies at a point near k = (0, 0.67, 0). Here k is in the reciprocal axes of the conventional cell."], "on_the_method": {"known_error": "On compounds with a large volume per atom in our tests, it missed measured formation enthalpies by 0.06 eV per atom and volumes by 1.7% on average. Its competing phases and elements may have used any of our builds. Put on one zero, their energies agreed within 0.13 meV per atom in nine of ten, but about one magnetic run in fifty ended in another state."}}, "run_times": {"relaxation_and_ground_state": ["The learned potential PET-MAD, first guess at the structure, which DFT may not use (12 atoms): 13 s on 4 vCPUs (AMD EPYC).", "Our DFT code, r²SCAN+rVV10 single point, 2 runs (12 atoms): 14 s (24 k-points) and 26 s (32 k-points, spin-polarised) on 4 vCPUs (Intel Xeon).", "Our DFT code, r²SCAN+rVV10 relaxation (12 atoms, 32 k-points, 10 steps): 51 s on 4 vCPUs (Intel Xeon).", "Our DFT code, r²SCAN+rVV10 relaxation (12 atoms, 144 k-points, 2 steps): 7 s on 16 vCPUs (Intel Xeon).", "Our DFT code, r²SCAN+rVV10 single point with band energies (12 atoms, 32 k-points, bands at 53 k-points): 11 s on 16 vCPUs (Intel Xeon).", "Our DFT code, r²SCAN+rVV10 single point with band energies (12 atoms, 32 k-points, bands at 15 k-points): 13 s on 4 vCPUs (Intel Xeon).", "Our DFT code, r²SCAN+rVV10+SOC single point with band energies, 2 runs (12 atoms, 24 k-points): 11 s (bands at 10 k-points) and 22 s (with a search for the band edges over many further k-points) on 16 vCPUs (Intel Xeon).", "Together these used 21 vCPU-minutes."]}}